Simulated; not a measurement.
{"subject": "Diffusion of one Co adatom on Al(111) with Sn in a quarter of its top layer", "series": ["Adatoms on Al(111) with Sn in a quarter of its top layer, in which the adatom changes", "Co adatoms on Al(111), with a solute in a quarter of its top layer, in which the solute changes"], "substrate": "The cell has Al₆₀Sn₄ and one adatom, in 11.28 × 11.28 Å at 60°, and is 22.4 Å high. It was cut from the fcc crystal (a = 3.990 Å in r²SCAN+rVV10), with close-packed rows along x, and its lowest 32 atoms are held. The added element's arrangement is a chosen model, p(2×2), and wasn't compared with others, such as mixed, clustered or misfitted ones. The clean slab was relaxed in each semilocal method, also from one random shake, which found nothing lower by over 0.02 eV. No other reconstruction was tried, whatever the real face does.", "method": {"r²SCAN+rVV10": "Plane-wave PAW in the DFT code, with a cutoff of 510 eV (the middle of a smooth one), 3 × 3 k-points centred on Γ, Gaussian smearing of 0.15 eV extrapolated to zero, and a dipole correction. Spin is collinear, with a free moment. Each site and saddle is converged to 0.03 eV/Å on DFT's own forces, and each saddle's DFT curvature along its path is negative or nearly zero, unless a doubt says otherwise. Forces had an SCF tolerance of 1e-6 eV an atom, which is looser than the default. Each energy had the default, and the program's search for lower electronic states.", "PBEsol": "Converged in the same way at its own lattice constant (+0.6%), with a cutoff of 420 eV. r²SCAN+rVV10's points didn't give its barriers, so it had a search of its own, from those paths.", "RPBE": "Converged in the same way at its own lattice constant (+1.9%), with a cutoff of 420 eV. r²SCAN+rVV10's points didn't give its barriers, so it had a search of its own, from those paths.", "search": "The learned potential PET-OMat-S v1.0.0, corrected to this case's 54 r²SCAN+rVV10 points, proposed the structures. From 8 unlike places it found 4 sites and traced 7 paths between sites, and 6 exchanges with one surface atom, of which DFT followed the lowest if it came within about 0.6 eV of the hops. Every energy here is DFT's, but which sites a saddle joins, and the stability of each point in other directions, rest on that corrected potential.", "left_out": "The energies have no zero-point or thermal part, and no spin–orbit coupling. The cell is neutral, and the surface has no defects but those named."}, "known_errors": ["No measurement on a strained, capped, alloyed or partly covered metal was compared. Against 87 measured barriers on flat faces, mostly of metals, r²SCAN+rVV10's median error is 26% (0.08 eV), more often too high than too low, which misses our mark of 20%. Between cases that share an adatom or a substrate and differ by over 0.1 eV, it has the right order in 169 of 186 pairs, with a mean error of 47% of the mean difference. The measurements have errors too, and those of different laboratories sometimes differ severalfold. On the 67 that all three have, the median errors are 25% in r²SCAN+rVV10, 26% in PBEsol and 19% in RPBE.", "Against 26 measured adsorption energies of metal atoms, nearly all on metals, r²SCAN+rVV10's median error is 26% (0.53 eV; always guessing the measured median gives 15%), and it binds too strongly in 21. That misses our mark of 10%.", "A harder search from other starts, begun on another potential, was made for 24 random cases of this sort. It changed none of 31 barriers by over 0.03 eV, and 2 more had a value in only one of the searches. Rearranged structures are only met by chance, and it met one over 0.1 eV below the usual search's lowest in 1 of those cases. In one its lowest site was 1.6 eV (20%) higher.", "In 15 random cases on flat metals, two more layers with a finer k-mesh and more vacuum changed barriers by a mean of 0.01 eV (2% of their mean size) and at most 0.03 eV, and adsorption energies by a mean of 0.04 eV (1% or less of their mean size) and at most 0.14 eV. In 1 case the larger cell gave no barrier. In one more the two cells' lowest sites were unlike structures, 2.8 eV apart.", "In 11 random cases on flat metals, a wider cell changed barriers by a mean of 0.01 eV (3% of their mean size) and at most 0.07 eV, and adsorption energies by a mean of 0.04 eV (1% of their mean size) and at most 0.11 eV. In one more the two cells' lowest sites were unlike structures, 1.1 eV apart."], "meanings": "An adsorption energy is from the clean slab and the free atom, and is negative where the atom binds. A barrier for hopping is the highest saddle on the lowest route that was found from the adatom's lowest site to a copy of it, less that site's energy. A structure counts as rearranged, and not as a site, if an atom of the slab has left its place, or if the adatom lies over 2 Å below where it would touch the slab from above (by covalent radii).", "doubts": ["Some of these results are doubtful; see the notes after them."], "energies_eV": {"barrier for hopping, in the easiest direction": {"r²SCAN+rVV10": 0.804, "PBEsol": 0.723, "RPBE": 0.676}, "adsorption energy": {"r²SCAN+rVV10": -3.723, "PBEsol": -4.764, "RPBE": -3.61}, "energy after an exchange, from the adatom's lowest site": {"r²SCAN+rVV10": -1.4}, "adsorption energy in the rearranged structure": {"r²SCAN+rVV10": -5.592}}, "not_found": ["The barrier for exchange with a surface atom isn't given, as the searches disagree on the route. r²SCAN+rVV10's has its top at 0.62 eV, and at 0.46 in PBEsol, whose own search found another at 0.31. Which of them is right wasn't settled."], "agreement_between_methods": ["The barrier for hopping spans 0.128 eV among these 3 methods, or 17% of their mean size.", "The adsorption energy spans 1.154 eV among these 3 methods, or 29% of their mean size.", "They agree on the sign of each energy that more than one of them gives."], "routes_in_r²SCAN+rVV10": {"barrier for hopping, in the easiest direction": "Routes of this height span the whole plane. On the corrected potential one of them has 3 moves, of 1.8, 2.1 and 1.8 Å, and advances by (2.8, -4.9) Å."}, "sites_and_saddles_in_r²SCAN+rVV10": {"lowest site": {"place": "an fcc hollow (above no atom of the second layer)", "nearest_neighbours_A": "2 Al at 2.39, 1 Al at 2.40, 2 Sn at 2.72, 1 Sn at 2.73", "height_over_the_clean_slab's_outermost_atom_A": 0.55, "most_displaced_atom_of_the_slab": "Sn, by 0.69 Å", "adatom's_Bader_charge_e": -1.49, "adatom's_Hirshfeld_moment_muB": 1.56, "cell's_moment_muB": 1.75, "change_in_the_work_function_eV": 0.01, "atoms_around_the_adatom_A": "Co 0.00 0.00 0.00; Al 0.00 1.70 -1.69; Al -1.47 -0.85 -1.69; Al 1.47 -0.85 -1.69; Sn -2.36 1.36 -0.11; Sn 2.36 1.36 -0.11; Sn 0.00 -2.72 -0.11"}, "saddle of the hop": {"energy_over_the_lowest_site_eV": 0.804, "nearest_neighbours_A": "1 Al at 2.25, 1 Al at 2.51, 1 Sn at 2.53, 1 Sn at 2.86", "height_over_the_clean_slab's_outermost_atom_A": 0.56, "most_displaced_atom_of_the_slab": "Sn, by 1.01 Å, with its neighbours 1 Al at 2.75, 1 Co at 2.86, 1 Al at 2.92, 1 Al at 2.99 Å", "adatom's_Hirshfeld_moment_muB": 1.62, "cell's_moment_muB": 1.48, "change_in_the_work_function_eV": -0.06, "adatom's_rough_share_of_the_motion_along_the_path": 0.6, "atoms_around_the_adatom_A": "Co 0.00 0.00 0.00; Al 0.15 1.04 -1.99; Al 1.29 -1.56 -1.49; Sn -1.55 -1.99 -0.21; Sn 1.21 2.59 0.02; Al -2.49 0.71 -1.44; Al 2.90 0.82 -1.58; Al -1.18 3.43 -1.56; Al -1.35 0.06 -3.95"}, "saddle of the exchange, whose barrier isn't given": {"energy_over_the_lowest_site_eV": 0.616, "nearest_neighbours_A": "2 Al at 2.25, 1 Sn at 2.50, 1 Al at 2.55", "height_over_the_clean_slab's_outermost_atom_A": 0.15, "most_displaced_atom_of_the_slab": "Al, by 0.70 Å", "adatom's_Hirshfeld_moment_muB": 1.25, "cell's_moment_muB": 1.11, "change_in_the_work_function_eV": -0.02, "adatom's_rough_share_of_the_motion_along_the_path": 0.4, "atoms_around_the_adatom_A": "Co 0.00 0.00 0.00; Al 1.73 0.48 -1.35; Al -1.92 0.11 -1.18; Sn -0.47 -2.46 -0.01; Al -0.26 2.31 -1.04; Al -0.19 -0.75 -3.26; Al 2.47 -2.27 -1.15; Sn 2.74 2.73 0.11; Sn -3.18 2.60 -0.07; Al 1.17 1.76 -3.56"}, "end of the exchange": {"energy_over_the_lowest_site_eV": -1.4, "nearest_neighbours_A": "1 Al at 2.41, 2 Al at 2.46, 1 Al at 2.62, 1 Al at 2.63, 2 Al at 2.71, 2 Al at 2.76", "height_over_the_clean_slab's_outermost_atom_A": -1.52, "most_displaced_atom_of_the_slab": "Sn, by 3.65 Å, with its neighbours 1 Al at 2.73, 1 Al at 2.82, 1 Al at 2.83, 1 Sn at 3.38, 1 Sn at 3.47 Å", "adatom's_Hirshfeld_moment_muB": 0.03, "change_in_the_work_function_eV": -0.04, "atoms_around_the_adatom_A": "Co 0.00 0.00 0.00; Al 0.00 1.54 -1.85; Al 1.38 -0.87 -1.84; Al -1.38 -0.87 -1.84; Al 1.33 2.21 0.46; Al -1.34 2.22 0.45; Al -2.67 -0.08 0.45; Al 2.67 -0.08 0.45; Al 1.36 -2.35 0.46; Al -1.35 -2.36 0.47; Al 2.84 1.55 -1.84; Al -2.84 1.55 -1.84; Al 0.00 -3.39 -1.81"}, "other site 1": {"energy_over_the_lowest_site_eV": 0.04, "nearest_neighbours_A": "3 Al at 2.28, 3 Sn at 2.61", "height_over_the_clean_slab's_outermost_atom_A": 0.31, "most_displaced_atom_of_the_slab": "Sn, by 0.90 Å", "adatom's_Hirshfeld_moment_muB": 0.0, "change_in_the_work_function_eV": 0.04, "atoms_around_the_adatom_A": "Co 0.00 0.00 0.00; Al 1.51 0.87 -1.47; Al 0.00 -1.75 -1.47; Al -1.51 0.87 -1.47; Sn -2.24 -1.29 0.29; Sn 2.25 -1.29 0.29; Sn -0.01 2.59 0.28; Al 0.00 0.00 -3.69"}, "other site 2": {"energy_over_the_lowest_site_eV": 0.734, "nearest_neighbours_A": "1 Al at 2.24, 1 Sn at 2.48, 1 Al at 2.49, 1 Al at 2.65, 1 Sn at 2.76", "height_over_the_clean_slab's_outermost_atom_A": 0.48, "most_displaced_atom_of_the_slab": "Sn, by 1.37 Å, with its neighbours 1 Al at 2.69, 1 Co at 2.76, 1 Al at 2.92, 1 Al at 3.00 Å", "adatom's_Hirshfeld_moment_muB": 1.42, "cell's_moment_muB": 1.2, "change_in_the_work_function_eV": -0.02, "atoms_around_the_adatom_A": "Co 0.00 0.00 0.00; Al -0.73 0.93 -1.90; Sn 1.13 -2.21 -0.09; Al 2.00 0.60 -1.36; Al -1.71 -1.54 -1.31; Sn -1.47 2.32 0.28; Al 0.66 3.32 -1.45; Al -3.48 0.93 -1.47; Al 0.75 -0.05 -3.87"}, "rearranged structure": {"energy_over_the_lowest_site_eV": -1.869, "place": "beneath the surface", "nearest_neighbours_A": "2 Al at 2.35, 1 Al at 2.37, 1 Al at 2.38, 1 Al at 2.55, 1 Al at 2.56, 1 Al at 2.60, 1 Sn at 2.63", "height_over_the_clean_slab's_outermost_atom_A": -1.58, "most_displaced_atom_of_the_slab": "Sn, by 1.03 Å, with its neighbours 1 Co at 2.63, 1 Al at 2.81, 1 Al at 2.82, 2 Al at 2.97 Å", "adatom's_Bader_charge_e": -3.49, "adatom's_Hirshfeld_moment_muB": 0.0, "change_in_the_work_function_eV": 0.0, "atoms_around_the_adatom_A": "Co 0.00 0.00 0.00; Al -0.60 1.33 -1.84; Al 0.86 -1.17 -1.85; Al 0.91 2.13 0.50; Al 2.31 -0.30 0.51; Al 0.53 -2.44 0.51; Al -1.87 1.67 0.53; Al -1.86 -1.10 -1.45; Sn -1.38 -0.81 2.09; Al 2.22 1.28 -1.75; Al -3.75 -0.51 0.61; Al -2.27 -3.05 0.61; Al -3.45 1.23 -1.74; Al -0.63 -3.62 -1.73; Al 0.81 0.46 -4.03"}}, "in_the_other_searches": {"PBEsol": {"lowest site": {"place": "0.3 Å from an hcp hollow (above an atom of the second layer)", "nearest_neighbours_A": "1 Al at 2.20, 2 Al at 2.31, 2 Sn at 2.66", "size_of_the_adatom's_moment_muB": 0.0}, "saddle of the easiest hop": {"nearest_neighbours_A": "1 Al at 2.22, 1 Al at 2.38, 1 Al at 2.44, 1 Sn at 2.48, 1 Sn at 2.57", "size_of_the_adatom's_moment_muB": 0.0}}, "RPBE": {"lowest site": {"nearest_neighbours_A": "3 Al at 2.32, 3 Sn at 2.67", "size_of_the_adatom's_moment_muB": 0.0}, "saddle of the easiest hop": {"nearest_neighbours_A": "1 Al at 2.26, 1 Al at 2.41, 1 Al at 2.46, 1 Sn at 2.51, 1 Sn at 2.61", "size_of_the_adatom's_moment_muB": 0.0}}}, "clean_surface": {"work_function_eV": {"r²SCAN+rVV10": 4.32, "PBEsol": 4.22, "RPBE": 4.01}}, "free_atom": {"moment_muB": {"r²SCAN+rVV10": 3.0, "PBEsol": 3.0, "RPBE": 3.0}}, "notes_on_the_results": {"doubts": ["The search in RPBE ended with a site or path that DFT hadn't converged and that might change a barrier.", "In RPBE the routes are those of an earlier round of the search. The last round's corrected potential lost one of them, or put its site or top at a point that DFT hadn't converged, within 0.1 eV.", "The search met a structure in which the atom has gone beneath the surface, or displaced or reacted with its atoms, and which is 1.87 eV lower in r²SCAN+rVV10, 1.91 eV lower in PBEsol and 1.64 eV lower in RPBE. So any barriers are those of a metastable adatom, and the barrier to that structure, which wasn't calculated, may be lower.", "In r²SCAN+rVV10 a path between sites that is lower than the hop leads down into a rearranged structure, on the corrected potential. It wasn't counted as a hop, so the atom may well sink or react before it hops, and no rates are given.", "The separate search in RPBE gave a lower barrier for hopping in the easiest direction. Its saddle isn't quite r²SCAN+rVV10's, so the difference may be a missed path's, and not the functional's.", "The methods give the adatom unlike spins at its lowest site, with 1.6 μB in r²SCAN+rVV10, 0.0 μB in PBEsol and 0.0 μB in RPBE."]}, "run_times": ["r²SCAN+rVV10 relaxation of a bulk metal in the DFT code (1 atoms): 7 s on 8 vCPUs (AMD EPYC).", "r²SCAN+rVV10 relaxation of a clean slab (64 atoms): 104 s on 16 vCPUs (AMD EPYC).", "search for sites and paths on the learned potential PET-OMat-S v1.0.0 (65 atoms): 523 s on 8 vCPUs (AMD EPYC).", "r²SCAN+rVV10 single points that steer the search in the DFT code, 13 runs (65 atoms): 13 to 29 s each on one H100.", "search for sites and paths on the learned potential PET-OMat-S v1.0.0, corrected to the DFT points so far, 14 runs (65 atoms): 342 to 902 s each on 8 vCPUs (AMD EPYC, Intel Xeon).", "r²SCAN+rVV10 points that settle a minimum, and its search for lower states, in the DFT code, 7 runs (65 atoms): 28 to 51 s each on one H100.", "r²SCAN+rVV10 points that settle a saddle, and its search for lower states, in the DFT code, 3 runs (65 atoms): 49 to 60 s each on one H100.", "r²SCAN+rVV10 single point of a clean slab, with the search for lower states, in the DFT code (64 atoms): 15 s on one H100.", "r²SCAN+rVV10 states of a free atom in the DFT code (1 atoms): 152 s on 8 vCPUs (AMD EPYC).", "r²SCAN+rVV10 single points for the adatom's vibrations in the DFT code, 2 runs (65 atoms): 30 to 34 s each on one H100.", "PBEsol relaxation of a bulk metal in the DFT code (1 atoms): 5 s on 8 vCPUs (AMD EPYC).", "PBEsol relaxation of a clean slab, 2 runs (64 atoms): 15 to 123 s each on 16 vCPUs (AMD EPYC, AMD EPYC 9755).", "PBEsol single point of a clean slab, with the search for lower states, in the DFT code (64 atoms): 96 s on 16 vCPUs (AMD EPYC).", "PBEsol states of a free atom in the DFT code (1 atoms): 26 s on 8 vCPUs (AMD EPYC).", "PBEsol points that settle a minimum, and its search for lower states, in the DFT code, 5 runs (65 atoms): 21 to 37 s each on one H100.", "PBEsol points that settle a saddle, and its search for lower states, in the DFT code, 5 runs (65 atoms): 24 to 60 s each on one H100.", "PBEsol single points that steer the search in the DFT code, 7 runs (65 atoms): 9 to 11 s each on one H100.", "RPBE relaxation of a bulk metal in the DFT code (1 atoms): 6 s on 8 vCPUs (AMD EPYC).", "RPBE relaxation of a clean slab, 2 runs (64 atoms): 13 to 85 s each on 16 vCPUs (AMD EPYC).", "RPBE single point of a clean slab, with the search for lower states, in the DFT code (64 atoms): 99 s on 16 vCPUs (AMD EPYC 9755).", "RPBE states of a free atom in the DFT code (1 atoms): 30 s on 8 vCPUs (AMD EPYC).", "RPBE points that settle a minimum, and its search for lower states, in the DFT code, 5 runs (65 atoms): 22 to 44 s each on one H100.", "RPBE points that settle a saddle, and its search for lower states, in the DFT code, 8 runs (65 atoms): 24 to 63 s each on one H100.", "RPBE single points that steer the search in the DFT code, 8 runs (65 atoms): 9 to 13 s each on one H100."]}